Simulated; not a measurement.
{"formula": "La2Pd4InGa3", "space_group": "P-4m2", "property": "plasma frequency and Fermi velocity", "method": {"name": "r²SCAN", "program": "The DFT code and BoltzTraP2 26.3.1", "known_error": "In our tests on 28 metals, its plasma frequencies missed the measured ones by 13% in the median and were mostly too high, most of all in the magnets Fe and FeSn, at 1.7 and 2.6 times the measured."}, "notes": ["BoltzTraP2 interpolated the bands from 660 irreducible k-points. The sums over the Fermi surface are at 300 K, without spin–orbit coupling. The plasma frequency is Drude's, unscreened. All electrons are taken to have one mean free path λ, which isn't calculated. Correlations that make electrons heavier are left out."], "values": {"plasma_frequency_eV": 4.37, "rms_fermi_velocity_1e5_m_per_s": 4.78, "resistivity_times_mean_free_path_1e-16_ohm_m2": 13.3, "lowest_plasma_frequency_eV": 3.1, "highest_plasma_frequency_eV": 4.88, "resistivity_times_mean_free_path_along_best_axis_1e-16_ohm_m2": 10.5, "resistivity_times_mean_free_path_along_worst_axis_1e-16_ohm_m2": 29.2}, "structure": {"cell": {"a": 4.45, "c": 10.295}, "sites": [["La", "2g", 0, 0.5, 0.2424], ["Pd", "1a", 0, 0, 0], ["Pd", "1b", 0.5, 0.5, 0], ["Pd", "2g", 0, 0.5, 0.6425], ["In", "1c", 0.5, 0.5, 0.5], ["Ga", "1d", 0, 0, 0.5], ["Ga", "2g", 0, 0.5, 0.8831]], "relaxed_in": "r²SCAN", "starting_structure": "a calculated one from the Alexandria database"}, "ground_state": {"method": "r²SCAN", "program": "dft", "energy_above_hull_meV_per_atom": 12, "magnetic_order": "none"}, "notes_on_the_results": {"notes": ["The plasma frequency is 4.88 eV in the ab plane and 3.10 along c, with a root mean square of 4.37. On their own k-mesh, these sums have 0.65 states per eV and atom at the Fermi level.", "The resistivity times λ is 10.5 × 10⁻¹⁶ Ω m² in the ab plane and 29.2 along c, with a harmonic mean of 13.3."]}, "run_times": {"this_property": ["r²SCAN single point with band energies (10 atoms, 256 k-points, bands at 50 k-points): 31 s on 4 vCPUs (AMD EPYC).", "r²SCAN single point with band energies, 6 runs (10 atoms, 256 k-points): from 15 s (bands at 115 k-points) to 35 s (bands at 320 k-points) on 16 vCPUs (AMD EPYC), summing to 2.8 min.", "BoltzTraP2, band interpolation and Boltzmann transport, 4 runs (10 atoms): from 5 s (8 bands, 50 irreducible k-points) to 12 s (9 bands, 660 irreducible k-points) on 4 vCPUs (Intel Xeon), summing to 29 s.", "Together these used 48 vCPU-minutes."]}}